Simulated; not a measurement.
{"formula": "TlFe(CO3)2", "space_group": "R-3", "property": "altermagnetism and spin splitting", "method": {"name": "r²SCAN+U (U = 2.5 eV on Fe)", "program": "dft", "known_error": "Its classing of a given order agreed with a second analysis for all 137 antiferromagnets in our tests, so it is as sure as the calculated order and structure."}, "notes": ["These values belong to the calculated collinear order, which may well not be the real one, and another order would have others.", "The values leave out spin–orbit coupling.", "The remaining notes are on the crystal's structure and ground state.", "A non-collinear magnetic order, of which none was calculated, may be lower.", "In our tests on oxides, the gap in r²SCAN with a U missed measured ones by 0.5 eV on average, and was about as often too wide as too narrow.", "r²SCAN+U can choose the wrong magnetic order, or give one to a crystal that really has none."], "structure": {"cell": {"a": 4.849, "c": 19.102}, "sites": [["Tl", "3a", 0, 0, 0], ["Fe", "3b", 0, 0, 0.5], ["C", "6c", 0, 0, 0.2256], ["O", "18f", 0.0453, 0.4341, 0.8941]], "relaxed_in": "r²SCAN+U (U = 2.5 eV on Fe)", "starting_structure": "a guess, made by putting other elements into another crystal's structure, and relaxing or resizing it with learned potentials"}, "values": {"is_altermagnet": false, "largest_spin_moment_within_a_sphere_μB": 4.05}, "ground_state": {"method": "r²SCAN+U", "program": "dft", "energy_above_hull_meV_per_atom": 0, "magnetic_order": "antiferromagnetic"}, "notes_on_the_results": {"notes": ["In the calculated order, spins are opposed in 2/3 of the Fe–Fe pairs at 4.85 Å and in 1/3 at 6.96 Å. The real crystal's pattern can be another.", "It isn't an altermagnet, since a translation takes one spin's atoms to the other's, which makes the two spins' bands the same at every k-point. None of the orders that were searched is one."]}}